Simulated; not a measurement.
{"step": "CH2CHCH2* → CH2CHCH* + H*", "covered_by": "SiCl*, 6 in the cell, or 5.7 a nm²", "face": "δ-Ni₂Si(100)", "about": "Part of a network of reactions for the thermal atomic layer deposition of Ni2Si on itself. The slab was cut from the crystal at rev-vdW-DF2's lattice (a = 5.016, b = 3.715, c = 7.040 Å), and is 6.9 Å thick, with its lowest 44% of atoms held and Ni outermost. In rev-vdW-DF2 it had the lowest surface energy, by only 1 to 3%, of 57 endings of 9 low-index faces that aren't polar, each in its smallest cell, at chemical potentials midway between those of the film's equilibria with its two neighbouring solids. In rev-vdW-DF2's tests of this slab with Cl, CO and an adatom, a finer k-mesh than the energies' moved an energy of adsorption by up to 0.007 eV (0.5%), a wider cell (where the site was the same) by 0.009 eV (0.7%), and more held layers by 0.07 eV (5.0%), where the percentages are of those energies' mean size. The film is taken to be this form of the crystal, though it may grow in another, or be amorphous.", "method": "Plane-wave PAW DFT in our DFT code. rev-vdW-DF2 made the structures and vibrations, from starts that learned potentials proposed, and r²SCAN+rVV10, optB88-vdW and RPBE are single points on those structures. optB88-vdW is close kin to rev-vdW-DF2, so their agreement shows little. RPBE has no dispersion, so it binds large fragments too weakly, to the slab and to each other. A star marks what is adsorbed. Energies are electronic, with no zero-point energy unless they say so. PET-MAD ran with D3 dispersion. The slab is Ni48Si24, with its lowest 32 atoms held, in a cell of 1.05 nm² by 22.5 Å, with a dipole correction. Its k-mesh is 2×2 shifted for structures and 3×3 for energies, which are extrapolated from a Gaussian smearing of 0.2 eV. Each energy had a search for lower electronic states. rev-vdW-DF2's also tested for a magnet, and the other methods have spin only where it found one. In a bond or a structure the slab's atoms are marked (s) and the layer's (l), and z is from the slab's highest atom under the layer alone. Atoms count as bonded within 1.22 times the sum of their covalent radii plus 0.1 Å, and hollows of different stacking aren't told apart. Wavenumbers are with the slab held still, so by the reduced mass the stretch of a bond to one of its atoms is too low, by up to about half where that atom is much the lighter. The layer is held still too, so the stretch of a heavy atom's bond to one of its light atoms can be several times too low. The layer's copies are spectators, and whatever the equation names is added to them. Every structure has that same count, which stay whole on the slab but are arranged anew, and its energy is taken against the layer alone, as its own search arranged it, which needn't be the lowest way. What is added can squeeze the spectators into the rest of a small cell, which can cost more than on a wide face at this coverage. Only a metal atom that is added, bare or in a complex, may bond to spectators, and not if one of its ligands is their like. Any other bond to one counts as another species, and so as another step. Whether such a layer would form, or last at a process's temperature, isn't tested here. Each reactant and product is at its lowest found, in a cell of its own with the whole layer.", "the_layer_alone_in_rev-vdW-DF2": {"copies_by_their_bonds": {"Si to 3 Ni and 1 Si": 3, "Si to 2 Ni": 2, "Si to 3 Ni": 1}, "contacts_of_bonding_length_between_copies": {"Si–Si": 3}}, "search": "The learned potential PET-MAD began 18 scans and 40 guesses with the bonds half made, tried tops in 64 further arrangements of the spectators, and refined the lowest. DFT tried 3 of its lowest paths, and a lower one may exist. Moves between sites, of the spectators too, are taken to be faster than the step.", "known_errors": ["Against 15 barriers of small molecules on Ru, Rh, Ir and NiAl, derived from measurements (three are those of functionals that match molecular beams, one of them RPBE), the mean absolute error was 0.41 eV (46% of the mean size) in rev-vdW-DF2, 0.50 (55%) in r²SCAN+rVV10, 0.35 (39%) in optB88-vdW and 0.16 (18%) in RPBE. On average rev-vdW-DF2 put the 7 from the gas 0.56 eV (77%) too low, the 5 splittings on the surface 0.29 eV (31%) too low and the 3 recombinations 0.28 eV (22%) too high. In rev-vdW-DF2, 29 differences between them of over 0.2 eV (0.87 on average) were 58% off, and 86% had the right sign. So rev-vdW-DF2 missed our pass mark (0.2 eV and 25%, with differences under 50% off and 85% right in sign). RPBE met it. Trends between faces are barely tested. No measured case had a halogen, a precursor or a large ligand, or was on Mo or a silicide.", "That check is of clean faces. Among spectators only two values were checked, water's binding among O on Ru and CO's barrier to burning among O on Rh (with 0.44 of a layer, against the measured 0.5), and the mean absolute error was 0.18 eV (20% of the mean size) in rev-vdW-DF2, 0.33 (37%) in r²SCAN+rVV10, 0.18 (21%) in optB88-vdW and 0.27 (30%) in RPBE. These are too few for a pass.", "A lower arrangement may exist. A fragment that is no step's reactant has seldom had such a start.", "Of 161 random states and tops on covered faces, a search twice as long from another seed found one lower by over 0.1 eV for 29 (18%), by 1.12 eV at most, and only a higher one for 25. It found one for 1 of the 2 that had none.", "In 14 random cases with no spin in the narrower cells, VASP's r²SCAN+rVV10 gave the saddles' heights over their two ends within 0.008 eV of this program's on average (1.0% of their mean size), and 0.04 eV at worst."], "outcome": "The top is a saddle that was converged on DFT's forces, with a negative curvature along its mode. DFT relaxations from its two sides gave the structures before and after it. Those could stop at 0.05 eV/Å, so either may be a shelf and no true minimum.", "top_above_the_reactants_eV": {"covered": {"rev-vdW-DF2": 1.38, "r²SCAN+rVV10": 1.37, "optB88-vdW": 1.46, "RPBE": 1.42, "range": "0.09 eV, 6% of their mean size (0.09 eV without RPBE)"}, "clean": {"rev-vdW-DF2": 0.92, "r²SCAN+rVV10": 0.92, "optB88-vdW": 0.98, "RPBE": 1.1}}, "top_above_the_products_eV": {"covered": {"rev-vdW-DF2": 0.91, "r²SCAN+rVV10": 0.93, "optB88-vdW": 0.96, "RPBE": 0.8, "range": "0.16 eV, 18% of their mean size (0.05 eV without RPBE)"}, "clean": {"rev-vdW-DF2": 0.29, "r²SCAN+rVV10": 0.37, "optB88-vdW": 0.28, "RPBE": 0.37}}, "reaction_energy_eV": {"covered": {"rev-vdW-DF2": 0.47, "r²SCAN+rVV10": 0.44, "optB88-vdW": 0.5, "RPBE": 0.63, "range": "0.19 eV, 37% of their mean size (0.06 eV without RPBE)", "signs": "agree"}, "clean": {"rev-vdW-DF2": 0.63, "r²SCAN+rVV10": 0.54, "optB88-vdW": 0.7, "RPBE": 0.73}}, "rise_of_the_top_from_the_clean_face_eV": {"rev-vdW-DF2": 0.93, "r²SCAN+rVV10": 1.05, "optB88-vdW": 0.84, "RPBE": 1.01, "range": "0.21 eV, 22% of their mean size (0.21 eV without RPBE)", "signs": "agree"}, "rates": {"about": "By transition-state theory, at kT/h over the highest in free energy of the top and the two sides, with no tunnelling, diffusion or count of equivalent paths. Where two fragments meet, a constant is per site, and is to be multiplied by both coverages. The adsorbate's atoms vibrate harmonically on a rigid slab, with imaginary modes and those under 50 cm⁻¹ raised to that, which understates the entropy of what is loosely bound. They leave out the layer's own vibrations and the entropy of its arrangements.", "°C": [200, 300, 400], "forward": {"rev-vdW-DF2_zero_point_change_to_the_top_eV": -0.15, "rev-vdW-DF2_prefactor_over_the_top_at_300_°C_per_s": "6.7e+12", "log10_rate_constant_per_s": {"rev-vdW-DF2": [-0.3, 2.1, 3.7], "r²SCAN+rVV10": [-0.2, 2.2, 3.8], "optB88-vdW": [-1.2, 1.3, 3.1], "RPBE": [-0.8, 1.7, 3.4], "range": [1.0, 0.9, 0.7], "range_without_RPBE": [1.0, 0.9, 0.7]}}, "backward": {"rev-vdW-DF2_zero_point_change_to_the_top_eV": -0.02, "rev-vdW-DF2_prefactor_over_the_top_at_300_°C_per_s": "1.9e+13", "log10_rate_constant_per_s": {"rev-vdW-DF2": [3.8, 5.5, 6.7], "r²SCAN+rVV10": [3.6, 5.4, 6.6], "optB88-vdW": [3.2, 5.0, 6.3], "RPBE": [5.0, 6.5, 7.6], "range": [1.8, 1.5, 1.3], "range_without_RPBE": [0.6, 0.5, 0.4]}}}, "in_rev-vdW-DF2": {"apart": {"CH2CHCH2*": "C to 1 Ni (×3)", "CH2CHCH*": "C to 1 Ni and 1 Si; C to 1 Ni (×2)", "H*": "H to 2 Ni"}, "along_the_path": {"before": {"eV_against_the_top_on_the_structures_mesh": -1.4, "parting_C6–H7_Å": 1.1, "bonded": "C to 1 Ni (×3)"}, "top": {"eV_against_the_top_on_the_structures_mesh": 0.0, "parting_C6–H7_Å": 1.87, "bonded": "C to 1 Ni (×2); C to 2 Ni; H to 1 Ni"}, "after": {"eV_against_the_top_on_the_structures_mesh": -0.16, "parting_C6–H7_Å": 2.43, "bonded": "C to 1 Ni (×2); C to 2 Ni; H to 1 Ni and 1 Si"}}, "at_the_top": {"bonds_to_the_slab_Å": {"C1–Ni(s)": [2.07], "C4–Ni(s)": [2.08], "C6–Ni(s)": [1.91, 2.11], "H7–Ni(s)": [1.5]}, "own_bonds_Å": {"C1–H2": 1.09, "C1–H3": 1.09, "C1–C4": 1.41, "C4–H5": 1.1, "C4–C6": 1.41, "C6–H8": 1.09}, "bader_charge_e": -0.24, "bader_charges_e": {"C1": -0.12, "H2": 0.06, "H3": 0.06, "C4": -0.05, "H5": 0.07, "C6": -0.3, "H7": -0.04, "H8": 0.07}, "work_function_eV": {"the_layer_alone": 5.45, "with_it": 5.34}, "wavenumbers_cm-1": "657i 129 169 233 299 380 411 437 589 696 844 909 950 972 1074 1223 1242 1382 1460 1847 3021 3034 3042 3132", "to_the_nearest_spectators_Å": ["H5–Cl(l) 2.70", "H3–Si(l) 2.72", "H8–Si(l) 2.85"], "structure_Å": "C1 0.00 0.00 1.84; H2 -0.64 -0.74 2.33; H3 1.01 -0.34 1.62; C4 -0.29 1.37 2.01; H5 -1.14 1.64 2.66; C6 0.22 2.42 1.21; H7 1.98 3.00 0.95; H8 -0.17 3.40 1.50; Ni(s) -0.52 0.83 0.02; Ni(s) 1.34 2.55 -0.33; Cl(l) -3.48 0.34 2.29; Si(l) 3.59 -1.18 1.56; Si(l) -2.52 5.01 1.38"}}, "run_times": ["a search for a fragment's layers with the learned potential PET-MAD (100 atoms): 3,895 s on 16 vCPUs (AMD EPYC).", "anneals by molecular dynamics, and relaxations with a learned potential, and not DFT (84 atoms): 102 s on one shared H100.", "relaxations with a learned potential, and not DFT (84 atoms): 1 s on one shared H100.", "rev-vdW-DF2 relaxation of a slab in our DFT code, 5 runs (84 atoms): 53 to 107 s each on 16 vCPUs (AMD EPYC).", "rev-vdW-DF2 single point on a slab in our DFT code, with a search for lower electronic states, 4 runs (84 to 92 atoms): 60 to 412 s each on 16 vCPUs (AMD EPYC, Intel Xeon).", "a search for a fragment's poses with the learned potential PET-MAD (80 atoms): 705 s on 16 vCPUs (AMD EPYC).", "a search for a step's saddles with the learned potential PET-MAD, 2 runs (80 to 92 atoms): 731 to 818 s each on 16 vCPUs (AMD EPYC).", "a search for a fragment's poses among spectators with the learned potential PET-MAD (92 atoms): 505 s on 16 vCPUs (Intel Xeon).", "rev-vdW-DF2 search for a saddle and its ends in our DFT code, with the learned potential PET-MAD choosing the steps (92 atoms): 1,126 s on 16 vCPUs (Intel Xeon).", "r²SCAN+rVV10 single point on a slab in our DFT code, with a search for lower electronic states, 2 runs (84 to 92 atoms): 256 to 262 s each on 16 vCPUs (Intel Xeon).", "optB88-vdW single point on a slab in our DFT code, with a search for lower electronic states, 2 runs (84 to 92 atoms): 76 to 88 s each on 16 vCPUs (AMD EPYC, Intel Xeon).", "RPBE single point on a slab in our DFT code, with a search for lower electronic states, 2 runs (84 to 92 atoms): 79 to 94 s each on 16 vCPUs (Intel Xeon).", "rev-vdW-DF2 force constants of an adsorbate by finite differences in our DFT code, 2 runs (92 atoms): 497 to 755 s each on 16 vCPUs (Intel Xeon)."]}